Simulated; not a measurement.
{"formula": "Sc3As2Se", "space_group": "Immm", "property": "Bader charges", "method": {"name": "r²SCAN, with Bader's analysis of the density", "program": "our DFT code", "known_error": "In our tests on over 100 crystals, our DFT code's and VASP's mean charges of an element differed by 0.01 e in the median, and by about 0.3 e at most, in perchlorates, where our DFT code's match a calculation with all the electrons."}, "notes": ["A Bader charge is not an oxidation state: in a salt it's usually smaller, and in an alloy it also counts how the atoms share the space.", "Our own script averages the atoms' charges, and gives any maximum of the density on a bond between two like atoms of a non-metal or metalloid to those atoms.", "Electrons between the atoms, as in an electride, count as an atom's unless the density has a maximum there."], "values": {"mean_charges_e": {"Sc": 1.66, "As": -1.77, "Se": -1.43}, "mean_basin_volumes_Å3": {"Sc": 11.2, "As": 30.1, "Se": 29.2}}, "structure": {"cell": {"a": 3.864, "b": 5.468, "c": 11.618}, "sites": [["Sc", "2a", 0, 0, 0], ["Sc", "4i", 0, 0, 0.3261], ["As", "4j", 0.5, 0, 0.165], ["Se", "2d", 0.5, 0, 0.5]], "relaxed_in": "r²SCAN", "starting_structure": "a calculated one from the Open Quantum Materials Database"}, "ground_state": {"method": "r²SCAN", "program": "our DFT code", "energy_above_hull_meV_per_atom": 0, "magnetic_order": "none"}, "run_times": {"this_property": ["Our DFT code, r²SCAN single point with Bader charges (6 atoms, 960 k-points): 19 s on 4 vCPUs (AMD EPYC)."]}}